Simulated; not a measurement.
{"subject": "Segregation of P in place of Mo to the (103)[010] symmetric tilt boundary of MoSi2 (C11b)", "series": ["Guests in place of Mo at the (103)[010] symmetric tilt boundary of MoSi2 (C11b), in which the guest changes", "P in place of Mo at the grain boundaries of MoSi2 (C11b), in which the boundary changes"], "method": "Plane-wave PAW r²SCAN, at a cutoff of 450 eV, with no spin–orbit coupling, zero-point energy or entropy. The periodic cell has 180 sites and one guest for every 0.99 nm² of the boundary, 10.1 Å from its images. Its size is fixed, and its second boundary, whose atoms are held, is 12.1 Å away. The learned potential PET-MAD proposed forms at the boundary from 24 starts. r²SCAN relaxed 6 of those forms, mostly the likeliest to be lowest. The perfect crystal, in a cell of 81 sites, was searched likewise. Throughout, the perfect crystal included, the guest replaces one Mo atom. It may prefer another sort of site, which isn't compared here. A guest beside a vacancy wasn't tried, and a large one may lie lower there. Relaxations ran to 0.015 eV/Å, looser than the program's default, on 4 k-points with a Gaussian smearing of 0.25 eV. Each energy is a single point on 24 k-points, at a smearing of 0.15 eV, with a search for lower electronic states, extrapolated to no smearing. In those the program solves a few k-points and interpolates to the rest, which isn't its default, and the search's trials take a coarser mesh. The other cells' meshes are about as dense. The other methods are such single points on r²SCAN's lowest structures, scaled to their own volume of MoSi2: PBEsol (300 eV, lengths × 0.9978) and RPBE (300 eV, lengths × 1.0101). Neighbours are an element's atoms up to 1.25 times as far as its nearest. A segregation energy is a form's energy less that of the guest's lowest form in the perfect crystal, so a negative one means that the boundary binds it. The perfect crystal's lowest form was also relaxed in r²SCAN in a cell of 432 sites. That changes its lowest energy by -0.09 eV in r²SCAN, -0.07 eV in PBEsol and -0.07 eV in RPBE, and the segregation energies count from there. Whether the guest would dissolve or precipitate isn't tested.", "known_errors": "In our tests on 6 cases in conducting compounds, twice the area moved the lowest segregation energy by 0.03 eV on average (3% of the mean size, and at most 0.05 eV), and the change in the work of separation by 0.02 eV on average (2% of the mean size, and at most 0.03 eV). Harder searches on other potentials found a form over 0.05 eV lower, in the bulk or at the boundary, in 1 of 20 random cases, and on the faces in 1 of 20. The wider cells were of NiAl, RuAl and TiN, the searches were in those, ZrN and TaN, and neither had a silicide or an antisite. In MoSi2 and WSi2 a defect's energy can converge slowly with the cell's size. So a weak binding's sign may differ at a lower coverage. ", "lab_check": "Too few measurements could be compared to pass or fail our segregation energies in conducting compounds. Against the only one, a loosely measured free energy in NiAl, r²SCAN bound the guest too strongly, by 438% of the measured size.", "clean_boundary": {"method": "r²SCAN", "crystal": "C11b", "disorientation_deg": 78.4, "energy_J_m2": 0.788, "excess_volume_A": -0.0, "work_of_separation_J_m2": 4.03, "roomiest_hole_radius_A": 1.75, "roomiest_hole_radius_in_the_bulk_A": 1.73, "repeat_in_coincidence_cells": 1, "found_by": "A search of 3,470 trials on interatomic potentials, ranked by the learned PET-MAD, varied the grains' slide, the boundary's number of atoms and its repeat, at the crystal's composition. r²SCAN relaxed the lowest candidates, and this is the lowest of those that ended soundly, or the simplest that ties with it."}, "in_the_perfect_crystal": [{"form": "in place of Mo", "r²SCAN": {"site_without_the_guest": {"neighbours": "10 Si at a mean 2.60 Å and 4 Mo at a mean 3.20 Å", "Voronoi_volume_A3": 13.3}, "guest_off_that_site_A": 0.73, "guest_to_neighbours_A": {"Si": [2.26, 2.26, 2.3, 2.69, 2.69], "Mo": [2.69, 3.33, 3.33]}, "guest_Voronoi_volume_A3": 13.8, "largest_move_of_the_host_A": 0.18, "guest_Bader_charge_e": -1.48}}], "at_the_boundary": [{"form": "in place of Mo, 2.1 Å from the plane (the roomiest site)", "such_places_per_nm2": 10.09, "r²SCAN": {"site_without_the_guest": {"neighbours": "10 Si at a mean 2.62 Å and 4 Mo at a mean 3.20 Å", "Voronoi_volume_A3": 13.4}, "guest_off_that_site_A": 0.73, "guest_to_neighbours_A": {"Si": [2.26, 2.27, 2.31, 2.72, 2.72, 2.81, 2.82], "Mo": [2.7, 3.31, 3.31]}, "guest_Voronoi_volume_A3": 13.9, "largest_move_of_the_host_A": 0.21, "guest_Bader_charge_e": -1.46, "segregation_energy_eV": -1.4}}, {"form": "in place of Mo, on the plane (the tightest site)", "such_places_per_nm2": 5.04, "r²SCAN": {"site_without_the_guest": {"neighbours": "10 Si at a mean 2.60 Å and 4 Mo at a mean 3.20 Å", "Voronoi_volume_A3": 13.1}, "guest_off_that_site_A": 0.77, "guest_to_neighbours_A": {"Si": [2.21, 2.23, 2.31, 2.35, 2.35]}, "guest_Voronoi_volume_A3": 12.7, "largest_move_of_the_host_A": 0.98, "guest_Bader_charge_e": -1.74, "segregation_energy_eV": -0.78}}], "lowest_form": {"segregation_energy_eV": {"r²SCAN": -1.4, "PBEsol": -1.33, "RPBE": -1.27}, "agreement": "The methods agree on the sign. In r²SCAN, PBEsol and RPBE the boundary binds the guest. They span 0.13 eV, or 9% of the largest."}, "cohesion": {"method": "The cell is parted at the weakest cut that was found for the clean boundary (others may be as weak) by 13 Å of vacuum, with a dipole correction, and relaxed. The change in the work of separation is the guest's energy on the faces less that in its lowest form at the boundary (Rice and Wang's measure), so a positive one strengthens it and a negative one embrittles it. This is ideal brittle parting, with no plasticity, and it matters only as far as the guest gathers there. r²SCAN relaxed 2 of the potential's forms on the faces.", "lab_check": "Too few measurements could be compared to pass or fail our changes to cohesion in conducting compounds. r²SCAN had the right sign for 0 of 2 guests that mechanical tests find to strengthen NiAl's boundaries, or for 2 of 2 with the guest left where the cut finds it. No other compound was checked.", "with_the_guest_in_its_lowest_form_on_or_just_under_either_face": {"form": "1.5 Å beyond the outermost plane of a face that ends in Mo and Si, with one Mo site left empty 3.0 Å away", "r²SCAN": {"site_without_the_guest": {"neighbours": "7 Si at a mean 2.55 Å and 3 Mo at a mean 3.19 Å"}, "guest_off_that_site_A": 2.97, "guest_to_neighbours_A": {"Si": [2.27, 2.31, 2.31]}, "largest_move_of_the_host_A": 0.11, "guest_Bader_charge_e": -1.36, "change_in_work_function_eV": 0.13, "segregation_energy_eV": -5.9}, "change_in_work_of_separation_eV_per_guest": {"r²SCAN": -4.5, "PBEsol": -3.89, "RPBE": -4.05}, "at_this_coverage": {"r²SCAN": {"J_m2": -0.73, "percent_of_the_clean_work": -18.0}}, "agreement": "The methods agree on the sign. In r²SCAN, PBEsol and RPBE it lowers the work of separation of the boundary. They span 0.61 eV, or 14% of the largest."}, "with_the_guest_left_where_that_cut_finds_it": {"form": "in place of Mo, 0.4 Å beneath the outermost plane of a face that ends in Mo and Si, though open to the vacuum", "r²SCAN": {"site_without_the_guest": {"neighbours": "7 Si at a mean 2.55 Å and 3 Mo at a mean 3.19 Å"}, "guest_off_that_site_A": 0.47, "guest_to_neighbours_A": {"Si": [2.28, 2.47, 2.67, 2.68], "Mo": [2.75, 2.8]}, "largest_move_of_the_host_A": 0.61, "guest_Bader_charge_e": -0.89, "change_in_work_function_eV": -0.02, "segregation_energy_eV": -4.85}, "change_in_work_of_separation_eV_per_guest": {"r²SCAN": -3.44, "PBEsol": -3.06, "RPBE": -3.06}, "at_this_coverage": {"r²SCAN": {"J_m2": -0.56, "percent_of_the_clean_work": -13.8}}, "agreement": "The methods agree on the sign. In r²SCAN, PBEsol and RPBE it lowers the work of this parting, which isn't the easiest. They span 0.38 eV, or 11% of the largest."}}, "structure": {"about": "The lowest form at the boundary, relaxed in r²SCAN, in Å, from the guest outwards. The boundary is normal to z.", "cell": [[8.004, 6.192, 0.0], [-8.004, 6.192, 0.0], [0.0, 0.0, 24.246]], "atoms": "P 0.00 0.00 0.00; Si 1.74 -1.44 0.04; Si -1.75 -1.44 0.04; Si 0.00 -1.07 -2.04; Mo 0.00 -1.76 2.05; Si 1.68 0.29 2.12; Si -1.69 0.29 2.12; Si 1.63 1.21 -1.94; Si -1.64 1.21 -1.94; Si 1.53 2.73 0.08; Si -1.53 2.73 0.08; Si 0.00 2.45 2.03; Mo 3.23 0.73 0.06; Mo -3.23 0.73 0.06; Si 0.00 -3.45 0.06; Mo 0.00 3.21 -1.97; Si 3.20 -0.93 -1.98; Si -3.21 -0.93 -1.98; Mo 1.61 -3.03 -1.97; Mo -1.62 -3.03 -1.97; Mo 0.00 0.75 4.01; Mo 3.20 -1.75 2.07; Mo -3.21 -1.75 2.07; Si 0.00 1.55 -3.98; Mo 1.58 -0.51 -3.95; Mo -1.59 -0.51 -3.95; Si 3.20 2.42 2.08; Si -3.20 2.42 2.08; Si 1.60 -1.33 4.09; Si -1.61 -1.33 4.09; Si 1.60 -3.78 2.08; Si -1.61 -3.79 2.08; Si 3.23 -3.45 0.06; Si -3.23 -3.45 0.06; Si 0.00 -2.61 -3.99; Si 0.00 4.87 0.05; Mo 3.21 3.20 -1.97; Mo -3.22 3.20 -1.97; Si 4.84 -1.36 0.06; Si -4.84 -1.36 0.06; Mo 1.60 4.46 2.09; Mo -1.60 4.46 2.09; Si 1.59 2.80 4.10; Si -1.60 2.80 4.10; Si 4.81 0.26 2.09; Si -4.82 0.26 2.09; Mo 3.20 0.73 4.13; Mo -3.21 0.73 4.13; Si 4.80 1.13 -1.97; Si -4.80 1.13 -1.97; Si 0.00 -3.40 4.09; Si 3.20 1.54 -4.00; Si -3.20 1.54 -4.00; Si 0.00 -5.07 -1.96; Si 1.61 3.62 -3.98; Si -1.61 3.62 -3.98; Si 3.20 -2.57 -3.97; Si -3.21 -2.57 -3.97; Si 0.00 -0.08 -5.98; Si 0.00 -0.92 6.13; Si 3.20 -3.40 4.10; Si -3.21 -3.40 4.10; Mo 4.79 -0.52 -3.99; Mo -4.80 -0.52 -3.99; Si 0.00 -5.92 2.08; Si 1.60 -4.67 -4.01; Si -1.61 -4.67 -4.01; Si 0.00 4.88 4.10; Si 1.60 1.15 6.11; Si -1.61 1.15 6.11; Mo 6.39 0.72 0.05; Mo -6.39 0.72 0.05; Si 4.81 -1.32 4.11; Si -4.82 -1.32 4.11; Mo 1.60 1.97 -6.01; Mo -1.61 1.97 -6.01; Si 1.60 -2.17 -6.02; Si -1.61 -2.17 -6.02; Si 6.39 -0.94 -1.98; Si -6.40 -0.94 -1.98; Si 3.20 -0.09 -5.99; Si -3.20 -0.09 -5.99; Mo 0.00 3.19 6.11; Mo 0.00 5.66 -3.98; Si 3.20 -0.93 6.14; Mo 1.59 -2.98 6.11; Si -3.21 -0.93 6.14; Mo -1.60 -2.98 6.11; Si 0.00 4.01 -6.02; Mo 0.00 -4.23 -6.01; Mo 3.20 3.21 6.12; Mo -3.21 3.20 6.12; Mo 6.40 0.74 4.11; Mo -6.41 0.74 4.10; Si 4.81 1.16 6.12; Si -4.81 1.16 6.12; Si 0.00 -5.03 6.11; Mo 4.80 1.97 -6.01; Mo -4.81 1.97 -6.01; Si 4.80 -2.17 -6.02; Si -4.80 -2.17 -6.02; Si 1.60 0.31 -8.03; Si -1.60 0.31 -8.03; Mo 0.00 -1.75 -8.02; Si 0.00 1.55 8.16; Mo 1.60 -0.50 8.14; Mo -1.60 -0.50 8.14; Si 0.00 2.39 -8.03; Si 0.00 -2.56 8.13; Si 6.40 -0.09 -6.00; Si -6.41 -0.09 -6.00; Mo 3.19 -1.75 -8.02; Mo -3.20 -1.75 -8.02; Si 3.20 1.55 8.16; Si -3.20 1.55 8.16; Si 6.40 -0.93 6.14; Si -6.41 -0.93 6.14; Si 3.20 2.39 -8.03; Si -3.20 2.39 -8.03; Si 1.60 -3.80 -8.03; Si -1.60 -3.80 -8.03; Si 1.60 3.63 8.13; Si -1.60 3.63 8.13; Si 3.20 -2.56 8.13; Si -3.21 -2.56 8.13; Mo 1.60 4.44 -8.02; Mo -1.61 4.44 -8.02; Si 4.80 0.31 -8.03; Si -4.81 0.31 -8.03; Mo 4.80 -0.50 8.14; Mo -4.81 -0.50 8.14; Si 1.60 -4.64 8.16; Si -1.60 -4.64 8.16; Mo 0.00 5.69 8.14; Si 0.00 -5.89 -8.03; Mo 0.00 0.74 -10.05; Si 0.00 -0.08 10.15; Si 1.60 -1.27 -10.05; Si -1.60 -1.27 -10.05; Mo 1.60 1.98 10.16; Mo -1.60 1.98 10.16; Si 1.60 -2.16 10.17; Si -1.60 -2.16 10.17; Si 1.60 2.76 -10.05; Si -1.60 2.76 -10.05; Mo 3.20 0.74 -10.05; Mo -3.21 0.74 -10.05; Si 0.00 -3.43 -10.05; Si 3.20 -0.08 10.15; Si -3.21 -0.08 10.15; Si 0.00 4.03 10.17; Mo 0.00 -4.21 10.16; Si 3.20 -3.43 -10.05; Si -3.21 -3.44 -10.05; Si 0.00 4.92 -10.05; Si 4.80 -1.27 -10.05; Si -4.81 -1.27 -10.05; Mo 4.80 1.98 10.16; Mo -4.81 1.98 10.16; Si 4.80 -2.16 10.17; Si -4.81 -2.16 10.17; Mo 6.40 0.74 -10.05; Mo -6.41 0.74 -10.05; Si 6.40 -0.08 10.15; Si -6.41 -0.08 10.15; Si 1.60 0.31 -12.06; Si -1.60 0.31 -12.06; Mo 0.00 -1.74 -12.07; Si 0.00 2.39 -12.06; Mo 3.20 -1.74 -12.07; Mo -3.21 -1.74 -12.07; Si 3.20 2.39 -12.06; Si -3.20 2.39 -12.06; Si 1.60 -3.80 -12.06; Si -1.61 -3.80 -12.06; Mo 1.60 4.45 -12.07; Mo -1.60 4.45 -12.07; Si 4.80 0.31 -12.07; Si -4.81 0.31 -12.07; Si 0.00 -5.88 -12.06"}, "run_times": ["relaxations with the learned potential PET-MAD, which propose the guest's sites, 3 runs (81 to 180 atoms): 71 to 274 s each on 16 vCPUs (AMD EPYC, Intel Xeon).", "r²SCAN relaxation, 16 runs (81 to 180 atoms): 45 to 916 s each on 8 vCPUs (AMD EPYC, AMD EPYC 9755, Intel Xeon).", "r²SCAN single point, with a search for lower electronic states, in the DFT code, 4 runs (81 atoms): 231 to 673 s each on 8 vCPUs (AMD EPYC, Intel Xeon).", "PBEsol stresses of the perfect crystal, for its lattice, in the DFT code (3 atoms): 20 s on 16 vCPUs (AMD EPYC).", "PBEsol single point, with a search for lower electronic states, in the DFT code, 4 runs (81 atoms): 78 to 506 s each on 8 vCPUs (AMD EPYC, Intel Xeon).", "RPBE stresses of the perfect crystal, for its lattice, in the DFT code (3 atoms): 19 s on 16 vCPUs (AMD EPYC).", "RPBE single point, with a search for lower electronic states, in the DFT code, 4 runs (81 atoms): 99 to 111 s each on 8 vCPUs (AMD EPYC).", "r²SCAN single point, with a search for lower electronic states, in the DFT code, 2 runs (180 atoms): 28 to 52 s each on one H200.", "r²SCAN single point, with a search for lower electronic states, in the DFT code, 5 runs (180 to 432 atoms): 29 to 83 s each on one H100.", "PBEsol single point, with a search for lower electronic states, in the DFT code, 5 runs (180 to 432 atoms): 17 to 35 s each on one H100.", "PBEsol single point, with a search for lower electronic states, in the DFT code, 2 runs (180 atoms): 15 to 28 s each on one H200.", "RPBE single point, with a search for lower electronic states, in the DFT code, 5 runs (180 to 432 atoms): 17 to 32 s each on one H100.", "RPBE single point, with a search for lower electronic states, in the DFT code, 2 runs (180 atoms): 19 to 22 s each on one H200.", "r²SCAN relaxation, 3 runs (180 to 432 atoms): 13 to 17 s each on one H100.", "r²SCAN single point, with a search for lower electronic states, in the DFT code (180 atoms): 1,132 s on 16 vCPUs (AMD EPYC).", "rev-vdW-DF2 stresses of the perfect crystal, for its lattice, in the DFT code (3 atoms): 36 s on 16 vCPUs (Intel Xeon).", "rev-vdW-DF2 single point, with a search for lower electronic states, in the DFT code, 2 runs (81 atoms): 89 to 112 s each on 8 vCPUs (AMD EPYC).", "rev-vdW-DF2 single point, with a search for lower electronic states, in the DFT code, 2 runs (432 atoms): 25 to 34 s each on one H100."]}